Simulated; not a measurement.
{"material": "amorphous SiO₂/largely crystalline HfO₂ with an oxide layer of 50% Ti and 50% U", "family": "dipole layers between amorphous silica and largely crystalline hafnia", "design": {"dopant": "U", "codopant": "Ti", "share": 50}, "added_cations_1e14_per_cm2": {"Ti": 3.63, "U": 3.63}, "method": "Learned potentials made this structure. NEP89 quenched the two films, and PET-MAD relaxed them, and then, with every mass set to 25 u, melted the middle of the stack at 5000 K, held it at 3200 K for 4.5 ps, cooled it to 1400 K in 9 ps and then to 100 K, and relaxed it. r²SCAN at 500 eV (PAW, Γ point, dipole correction) then relaxed it for up to 12 steps, towards 0.12 eV/Å. Atoms tagged 0 stayed where the potentials put them, and those tagged 2 moved as one body. The undoped stacks' and crystalline oxides' values were calculated beforehand in the DFT code, with the same PAW files. A threshold shift is the vacuum step of a blank, which is the same stack with a layer of HfO₂, less this stack's.", "check_against_measurements": "This method missed its check: for six elements, differences between mean shifts were 0.32 V off, where 0.25 was allowed and predicting no change gives 0.44. That supports a large change's direction, and not its size. The other quantities are unchecked. Measured with Ti alone, in other stacks: about +0.25 V for 1 nm of its oxide (Maeng et al., Applied Physics Letters 96, 082905, 2010). No measured shift was compared for U.", "limits": "There is no silicon channel, gate metal or fixed charge, and the layer was put at the interface by hand. The potentials have no explicit long-range electrostatics. PET-MAD's energies favour large dipoles more than r²SCAN's do, so it probably exaggerates differences between layers. The slab's free faces can set its gap. The melt's height is fixed by an assumed volume for each oxide, which the added thickness mostly repeats.", "note": "This is one small glass. Its step scatters from glass to glass by 0.6 to 1.2 V, depending on the layer, so only the mean of many is a prediction. A state's shares are as the DFT code divides it among the atoms, and another division would give other shares.", "zero_of_the_shifts": "The blank only adds HfO₂ to HfO₂, which should shift nothing, yet its vacuum step lies 0.26 ± 0.05 V from that of the stack with no layer, for an unknown cause. So the zero of these shifts is unsure by about that much, and those from the blank were mostly more negative than the measured ones. This layer's mean shift is negative from the blank and positive from the stack with no layer, so the calculation doesn't show which way it moves a threshold.", "threshold_shift_of_all_cells_V": {"mean": -0.193, "standard_error": 0.068, "cells": 116, "mean_from_the_stack_with_no_layer": 0.072}, "r2SCAN": {"vacuum_step_hafnia_less_silica_eV": -1.256, "slab_gap_eV": 1.432, "highest_filled_state_shares": {"O": 0.96, "Si": 0.0, "Hf": 0.04, "U": 0.0, "Ti": 0.0}, "lowest_empty_state_shares": {"O": 0.14, "Si": 0.0, "Hf": 0.01, "U": 0.86, "Ti": 0.0}, "threshold_shift_V": -0.337, "largest_force_left_eV_per_angstrom": 0.095, "dopants": {"Ti": {"effective_coordination_number": 4.31, "oxygen_bond_angstrom": 1.859, "share_of_its_oxygens_on_Si": 0.07, "share_of_its_oxygens_on_Hf": 0.47}, "U": {"effective_coordination_number": 4.57, "oxygen_bond_angstrom": 2.034, "share_of_its_oxygens_on_Si": 0.06, "share_of_its_oxygens_on_Hf": 0.44}}, "Si_O_Si_bridges": 46, "oxygens_on_one_Si": 4, "O_O_bonds": 0}, "structure_from_the_learned_potentials": {"cell_angstrom": [10.5, 10.5, 30.0], "elements": "O O O Si O O Si O O Si Si Si O O Si Si O Si O Si O Si Si Si O O Si O Si O O O Si Si O O Si O O Si O O Si O O O O O O O O O O Si O Si Si O O Si O O O O O O O O Si O O O O O O O Hf Hf Hf Hf Hf Hf O Hf O Hf O O O O Hf O Hf O O O Hf O O Hf O O O O O O Hf Hf O O O O Hf Hf O O O O O O O O O O Hf O O O O O Hf Hf Hf Hf O Hf O Hf O O O O O Hf U O O O Ti O O O Ti U O O O O O O O Ti O O O O O O U U Ti O", "tags": "1001000010000011101111011111001000101000010000101111001100011000011101012112222121111112122211222211221111112121212121112122212122112222121212211111111111111111111111111111", "positions_angstrom": [[0.923, 0.281, 12.706], [1.394, 6.51, 7.577], [8.62, 4.161, 5.32], [10.102, 7.762, 11.257], [8.257, 10.079, 8.859], [5.277, 7.773, 5.791], [3.845, 8.242, 6.359], [9.301, 0.424, 6.758], [4.77, 8.361, 10.344], [4.896, 7.31, 9.07], [1.675, 0.043, 8.945], [8.517, 4.153, 8.448], [9.757, 8.275, 7.491], [2.667, 0.768, 7.908], [8.004, 9.524, 10.368], [6.761, 1.681, 11.199], [5.41, 1.838, 12.098], [6.628, 7.547, 6.645], [4.503, 5.87, 9.686], [1.349, 1.393, 11.579], [3.96, 2.202, 9.971], [7.438, 6.94, 11.767], [4.367, 3.67, 6.362], [4.156, 8.287, 11.885], [9.486, 9.26, 10.97], [7.784, 0.028, 16.566], [9.312, 3.347, 11.261], [0.509, 8.052, 12.57], [2.022, 5.938, 6.194], [6.277, 7.185, 8.212], [7.279, 8.093, 10.607], [3.202, 4.806, 6.228], [3.911, 0.792, 6.898], [8.727, 9.536, 7.409], [6.497, 2.407, 9.743], [3.847, 7.892, 7.963], [1.556, 9.259, 12.844], [3.892, 2.138, 5.94], [4.679, 3.568, 7.952], [0.535, 7.675, 8.298], [0.061, 2.708, 6.488], [8.084, 2.389, 11.724], [7.195, 4.681, 5.99], [7.486, 8.92, 6.577], [1.434, 8.998, 8.541], [0.747, 5.16, 5.478], [5.082, 3.194, 19.322], [3.81, 9.864, 6.117], [0.18, 7.203, 9.83], [7.078, 0.11, 11.094], [5.268, 7.34, 15.384], [2.634, 2.197, 12.208], [7.202, 4.192, 7.528], [10.064, 4.243, 6.139], [8.345, 2.244, 14.908], [4.858, 5.57, 11.257], [5.148, 2.332, 8.88], [7.341, 6.294, 5.929], [0.371, 0.977, 8.744], [4.06, 2.574, 11.542], [2.0, 0.43, 10.451], [2.702, 7.331, 5.605], [9.688, 4.899, 7.591], [8.979, 2.593, 8.564], [5.714, 4.137, 5.512], [4.136, 6.674, 12.189], [4.321, 4.146, 11.682], [8.778, 4.4, 10.067], [9.943, 1.676, 7.613], [6.482, 5.692, 11.357], [5.21, 1.019, 7.893], [10.154, 10.194, 15.154], [10.022, 1.03, 24.68], [3.382, 4.214, 14.254], [10.016, 1.732, 17.193], [1.273, 3.423, 22.664], [3.026, 4.84, 23.146], [1.273, 2.178, 24.252], [8.279, 7.422, 24.255], [8.2, 6.208, 20.661], [6.525, 4.842, 23.145], [8.325, 1.114, 20.443], [8.52, 3.828, 16.88], [4.381, 6.374, 17.057], [1.266, 5.233, 19.152], [3.011, 9.383, 18.879], [3.442, 4.505, 17.347], [8.284, 8.672, 22.673], [4.816, 0.102, 15.765], [1.275, 5.951, 22.865], [10.026, 10.087, 23.158], [1.276, 8.672, 22.672], [1.338, 1.448, 20.617], [10.114, 0.079, 21.12], [10.029, 8.719, 24.635], [3.024, 8.721, 24.628], [8.274, 2.176, 24.25], [3.022, 3.473, 24.621], [6.131, 2.434, 16.878], [6.657, 4.056, 18.163], [10.023, 3.472, 24.626], [4.774, 0.702, 22.862], [0.671, 4.339, 16.828], [2.789, 6.394, 15.741], [3.023, 5.575, 21.038], [1.244, 0.117, 19.157], [5.075, 6.874, 20.77], [3.193, 4.272, 19.386], [4.776, 5.955, 22.857], [10.053, 5.141, 21.087], [6.522, 3.472, 24.616], [7.529, 5.011, 14.441], [3.022, 10.089, 23.155], [4.025, 8.912, 15.134], [3.029, 6.278, 24.674], [6.486, 5.166, 21.108], [8.276, 0.699, 22.866], [8.236, 7.622, 15.689], [2.192, 9.318, 14.336], [2.996, 2.714, 20.742], [3.024, 1.032, 24.677], [3.841, 8.337, 17.305], [1.272, 0.7, 22.867], [4.772, 3.429, 22.662], [6.524, 10.09, 23.154], [8.329, 5.009, 19.042], [6.526, 6.279, 24.673], [3.055, 0.177, 20.977], [8.28, 3.423, 22.664], [8.277, 5.952, 22.862], [10.218, 9.226, 19.446], [4.639, 1.496, 20.506], [4.773, 2.178, 24.246], [4.777, 7.425, 24.252], [10.025, 6.277, 24.678], [10.026, 4.838, 23.15], [1.573, 8.065, 19.502], [1.276, 7.424, 24.257], [6.844, 7.599, 20.366], [6.527, 8.721, 24.626], [4.201, 8.437, 20.051], [4.775, 8.677, 22.67], [6.522, 1.032, 24.675], [1.091, 6.485, 20.675], [1.204, 0.872, 15.726], [7.91, 2.335, 18.793], [0.096, 5.307, 14.616], [9.782, 7.567, 20.493], [6.951, 6.659, 14.923], [9.983, 2.49, 20.338], [4.662, 5.86, 19.06], [4.264, 0.687, 18.605], [8.985, 9.194, 16.195], [9.276, 3.946, 14.685], [6.439, 0.774, 21.027], [10.004, 8.733, 17.535], [4.713, 8.995, 13.226], [9.642, 4.132, 12.613], [1.46, 2.772, 18.849], [6.21, 5.48, 16.848], [7.008, 7.404, 13.244], [8.176, 1.772, 16.816], [9.026, 6.668, 11.75], [2.108, 10.15, 16.813], [8.447, 10.148, 19.259], [0.73, 2.52, 14.748], [0.16, 2.385, 11.078], [2.67, 8.89, 11.738], [2.149, 4.456, 15.521], [10.156, 3.674, 18.636], [4.568, 1.443, 16.88], [2.948, 2.116, 16.206]]}, "structure_after_r2SCAN": {"cell_angstrom": [10.5, 10.5, 30.0], "elements": "O O O Si O O Si O O Si Si Si O O Si Si O Si O Si O Si Si Si O O Si O Si O O O Si Si O O Si O O Si O O Si O O O O O O O O O O Si O Si Si O O Si O O O O O O O O Si O O O O O O O Hf Hf Hf Hf Hf Hf O Hf O Hf O O O O Hf O Hf O O O Hf O O Hf O O O O O O Hf Hf O O O O Hf Hf O O O O O O O O O O Hf O O O O O Hf Hf Hf Hf O Hf O Hf O O O O O Hf U O O O Ti O O O Ti U O O O O O O O Ti O O O O O O U U Ti O", "tags": "1001000010000011101111011111001000101000010000101111001100011000011101012112222121111112122211222211221111112121212121112122212122112222121212211111111111111111111111111111", "positions_angstrom": [[0.974, 0.344, 12.706], [1.394, 6.51, 7.577], [8.62, 4.161, 5.32], [10.155, 7.811, 11.274], [8.257, 10.079, 8.859], [5.277, 7.773, 5.791], [3.845, 8.242, 6.359], [9.301, 0.424, 6.758], [4.807, 8.407, 10.306], [4.896, 7.31, 9.07], [1.675, 0.043, 8.945], [8.517, 4.153, 8.448], [9.757, 8.275, 7.491], [2.667, 0.768, 7.908], [8.028, 9.539, 10.369], [6.802, 1.703, 11.187], [5.464, 1.901, 12.103], [6.628, 7.547, 6.645], [4.537, 5.89, 9.735], [1.397, 1.439, 11.563], [3.978, 2.243, 9.991], [7.502, 6.979, 11.765], [4.367, 3.67, 6.362], [4.23, 8.371, 11.85], [9.512, 9.295, 10.978], [7.975, 0.32, 16.589], [9.351, 3.375, 11.244], [0.56, 8.135, 12.589], [2.022, 5.938, 6.194], [6.277, 7.185, 8.212], [7.327, 8.092, 10.576], [3.202, 4.806, 6.228], [3.911, 0.792, 6.898], [8.727, 9.536, 7.409], [6.51, 2.407, 9.73], [3.847, 7.892, 7.963], [1.626, 9.331, 12.851], [3.892, 2.138, 5.94], [4.679, 3.568, 7.952], [0.535, 7.675, 8.298], [0.061, 2.708, 6.488], [8.134, 2.409, 11.702], [7.195, 4.681, 5.99], [7.486, 8.92, 6.577], [1.434, 8.998, 8.541], [0.747, 5.16, 5.478], [5.395, 3.555, 19.28], [3.81, 9.864, 6.117], [0.212, 7.225, 9.847], [7.105, 0.127, 11.104], [5.481, 7.649, 15.338], [2.687, 2.227, 12.22], [7.202, 4.192, 7.528], [10.064, 4.243, 6.139], [8.617, 2.477, 14.926], [4.915, 5.621, 11.305], [5.148, 2.332, 8.88], [7.341, 6.294, 5.929], [0.371, 0.977, 8.744], [4.108, 2.63, 11.553], [2.024, 0.455, 10.442], [2.702, 7.331, 5.605], [9.688, 4.899, 7.591], [8.979, 2.593, 8.564], [5.714, 4.137, 5.512], [4.234, 6.77, 12.219], [4.338, 4.206, 11.721], [8.797, 4.422, 10.06], [9.943, 1.676, 7.613], [6.54, 5.714, 11.421], [5.21, 1.019, 7.893], [10.377, 10.468, 15.204], [10.35, 1.52, 24.62], [3.77, 4.402, 14.344], [10.297, 2.061, 17.16], [1.601, 3.913, 22.604], [3.354, 5.33, 23.086], [1.601, 2.668, 24.192], [8.607, 7.912, 24.195], [8.533, 6.614, 20.58], [6.853, 5.331, 23.085], [8.634, 1.522, 20.414], [8.723, 4.119, 16.838], [4.64, 6.699, 16.991], [1.594, 5.619, 19.088], [3.305, 9.733, 18.787], [3.686, 4.837, 17.299], [8.612, 9.162, 22.613], [4.957, 0.421, 15.647], [1.603, 6.441, 22.805], [10.354, 10.576, 23.098], [1.604, 9.162, 22.612], [1.659, 1.815, 20.559], [10.445, 0.504, 21.055], [10.357, 9.208, 24.575], [3.352, 9.21, 24.568], [8.602, 2.665, 24.19], [3.35, 3.963, 24.561], [6.379, 2.746, 16.846], [6.963, 4.412, 18.106], [10.351, 3.961, 24.566], [5.102, 1.192, 22.802], [0.818, 4.673, 16.795], [3.04, 6.661, 15.631], [3.349, 5.979, 20.97], [1.556, 0.501, 19.084], [5.416, 7.278, 20.682], [3.518, 4.642, 19.362], [5.104, 6.445, 22.797], [10.377, 5.557, 21.006], [6.85, 3.962, 24.556], [7.854, 5.282, 14.436], [3.35, 10.578, 23.094], [4.206, 9.181, 15.037], [3.357, 6.768, 24.614], [6.825, 5.593, 21.04], [8.604, 1.188, 22.806], [8.44, 7.931, 15.6], [2.322, 9.441, 14.32], [3.318, 3.084, 20.693], [3.352, 1.522, 24.617], [4.07, 8.638, 17.227], [1.6, 1.19, 22.807], [5.1, 3.918, 22.602], [6.852, 10.579, 23.094], [8.659, 5.398, 18.954], [6.854, 6.768, 24.613], [3.367, 0.562, 20.91], [8.608, 3.913, 22.604], [8.605, 6.441, 22.802], [10.518, 9.621, 19.393], [4.95, 1.851, 20.425], [5.101, 2.668, 24.186], [5.105, 7.914, 24.192], [10.353, 6.766, 24.618], [10.354, 5.328, 23.09], [1.863, 8.446, 19.41], [1.604, 7.913, 24.196], [7.172, 7.987, 20.21], [6.855, 9.21, 24.566], [4.503, 8.807, 19.958], [5.103, 9.167, 22.61], [6.85, 1.522, 24.614], [1.414, 6.885, 20.606], [1.424, 1.154, 15.7], [8.183, 2.726, 18.778], [0.474, 5.467, 14.463], [10.108, 7.99, 20.482], [7.154, 6.903, 14.915], [10.287, 2.911, 20.28], [4.984, 6.211, 18.987], [4.554, 1.031, 18.513], [9.155, 9.48, 16.205], [9.547, 4.181, 14.666], [6.748, 1.13, 20.959], [10.159, 8.982, 17.546], [4.821, 9.168, 13.127], [9.692, 4.175, 12.596], [1.762, 3.148, 18.808], [6.467, 5.803, 16.746], [7.084, 7.551, 13.207], [8.427, 2.06, 16.834], [9.09, 6.706, 11.777], [2.307, 10.405, 16.753], [8.78, 10.596, 19.199], [0.976, 2.784, 14.7], [0.218, 2.44, 11.067], [2.724, 8.928, 11.739], [2.43, 4.735, 15.484], [10.481, 4.069, 18.592], [4.827, 1.758, 16.795], [3.112, 2.414, 16.219]]}, "run_times": ["melt and quench of 2 cells with the learned potential PET-MAD, 64 runs (172 atoms): 2,239 to 7,518 s each on 4 vCPUs (AMD EPYC, Intel Xeon).", "r²SCAN relaxation, 127 runs (172 atoms): 419 to 7,161 s each on 16 vCPUs (AMD EPYC, Intel Xeon).", "HSE06 single point, 3 runs (172 atoms): 728 to 854 s each on 16 vCPUs (AMD EPYC)."]}